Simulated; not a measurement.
{"formula": "Cu2HgO4", "space_group": "I4_1/a", "property": "point defect", "of": {"defect": "Cu on Hg's site"}, "method": {"name": "r²SCAN supercell at one k-point, searched from several starting structures in PBEsol, relaxed in VASP, given its energies by single points in our DFT code, corrected for its size, and set against HSE06's band edges", "program": "VASP 6.6.1 for the supercells' structures, with our DFT code for their energies, our DFT code for the band edges and the permittivity, and pydefect 0.10.1 for the correction", "known_error": "This sort of defect wasn't checked systematically, but donors' levels deeper than 0.1 eV were 0.4 eV from measured ones on average, and anion vacancies' 0.6 eV; formation energies were 0.5 eV off for Schottky and Frenkel pairs, nearly all in halides, and a like calculation of neutral oxygen vacancies was 0.8 eV off. All those tests but the oxygen vacancies' had VASP's energies for the supercells, and not our DFT code's. The cells weren't relaxed again in our DFT code, which would usually change the energies only slightly."}, "notes": ["Charges from +3 to −1 were calculated, in a supercell of 84 atoms whose images lie 10.2 Å apart. There, at one mean-value k-point, away from Γ, VASP relaxed 18 defect structures with PBEsol, and then, with r²SCAN, the best at each charge that the defect held. A relaxation stops, often at its first step in the second functional, once it is predicted to gain under 4 meV more in the first or 8 meV in the second, and that gain is counted. One that runs out of steps may have up to 50 meV left. The size correction (after Kumagai and Oba) uses a static permittivity of 14.0 to 18.8 by axis, from our DFT code's perturbation theory with r²SCAN. That functional gives this crystal a direct gap of only 0.51 eV, so the permittivity is a rough one, from a coarse k-mesh that avoids the points of high symmetry.", "Where Cu has a partly filled d or f shell, its levels are less sure, since r²SCAN misplaces such a shell."], "caution": "Some of these results are doubtful; see the notes after them.", "structure": {"origin_choice": 2, "cell": {"a": 5.762, "c": 9.348}, "sites": [["Cu", "8c", 0, 0, 0], ["Hg", "4b", 0, 0.25, 0.625], ["O", "16f", 0.1367, 0.0211, 0.824]], "relaxed_in": "r²SCAN", "starting_structure": "a calculated one, made by putting other elements into a structure from the Materials Project or the Crystallography Open Database and relaxing it with the learned potential PET-OMat"}, "values": {"host_band_gap_eV": 1.61, "stable_charges": null, "transition_levels": [{"charges": "0/-1", "above_valence_band_eV": 1.49, "below_conduction_band_eV": 0.12}], "formation_energy_with_fermi_level_at_valence_band_top_eV": {"0": 1.23, "-1": 2.72}, "formation_energy_with_fermi_level_in_mid_gap_eV": 1.23, "growth_for_these_energies": {"chemical_potentials_from_elements_at_0_K_eV": {"Cu": -1.52, "Hg": -0.78}, "in_equilibrium_with": ["solid Cu₃O₄ (structure by analogy)", "solid HgO from the Materials Project"]}, "unpaired_electrons": {"0": 1, "-1": 0}}, "ground_state": {"method": "r²SCAN", "program": "our DFT code", "energy_above_hull_meV_per_atom": 0, "magnetic_order": "none"}, "notes_on_the_results": {"notes": ["Aligned by the mean electrostatic potential, HSE06's valence-band top lies 0.87 eV below r²SCAN's, and its conduction-band bottom 0.34 eV above r²SCAN's, whose gap is 0.39 eV with the supercell's settings. These values leave out spin–orbit coupling, which narrows the ground state's gap by 0.02 eV. Unless it is said below, a deep level stays put while those edges move, so its depth changes by that edge's shift.", "The formation energies and levels are from single points in our DFT code with r²SCAN, at the same k-point, on the structures that VASP relaxed: the perfect cell's and the defect's at charges of +1, 0 and −1. The elements' energies are our DFT code's too, as the chemical potentials are. The structures, the spins and the orbitals that decide which states count are VASP's. So are r²SCAN's own gap and band edges above. Any other structure's energy is VASP's, plus the two codes' difference at the nearest of those charges.", "It isn't known whether the defect can turn positive.", "At a charge of 0, with one unpaired electron and 53% of the atoms' spin on one Cu, it has 8 O at 2.10 to 2.61 Å, where Hg had 8 O at 2.41 to 2.52 Å, and lies 0.3 Å off the site. At a charge of −1, it has 6 O at 2.05 to 2.45 Å, where Hg had 8 O at 2.41 to 2.52 Å (of which 2 O are now 2.66 Å away), and lies 0.4 Å off the site.", "By these energies the crystal can't form from O₂ at 1000 K and 1 bar (−1.10 eV for O), so the growth that needs the least of that gas is taken, whether or not it is the best.", "A separate search, for the crystal's doping limits, found this defect lower, with a formation energy at the valence-band top of 0.80 eV at a charge of +1 (for a charged state, that is VASP's energy plus the two codes' difference in this study). So which charges are stable isn't settled, nor is any level or energy that this undercuts.", "These numbers aren't settled, and are only for information. The charges that came out stable are 0 and −1. With the Fermi level at the valence-band top, the formation energy came out at 1.28 eV at a charge of +1.", "The level (0/−1) lies inside r²SCAN's own conduction band, and would leave the gap if it moved with that edge to HSE06's. Only the nearest neighbours are listed, so longer bonds may be left out.", "The remaining notes are on the crystal's structure and ground state.", "Learned potentials relaxed some other structures of this formula and put them higher, and DFT didn't calculate them, so one may still be lower.", "In r²SCAN, a gap as narrow as this crystal's is often half the real one, or less."]}, "run_times": {"this_property": ["Our DFT code, r²SCAN single point (14 atoms, 4×4×4 k-mesh): 6 s on 4 vCPUs (Intel Xeon).", "Our DFT code, HSE06 single point with band energies (14 atoms, 5×5×5 k-mesh, bands at 1 k-point): 1.8 min on 16 vCPUs (Intel Xeon).", "Our DFT code, r²SCAN single point with band energies (14 atoms, 5×5×5 k-mesh, bands at 4 k-points): 6 s on 4 vCPUs (Intel Xeon).", "Our DFT code, r²SCAN DFPT permittivity and Born charges with their ground state (14 atoms, 4×4×4 k-mesh): 4.7 min on 16 vCPUs (Intel Xeon).", "Our DFT code, r²SCAN DFPT Γ-point phonons with their ground state (14 atoms, 4×4×4 k-mesh): 16 min on 16 vCPUs (Intel Xeon).", "pydefect, finite-size charge corrections, 21 runs: 2 to 4 s each on 4 vCPUs, summing to 50 s.", "Our DFT code, r²SCAN single point, 4 runs (84 atoms, 1 k-point): from 47 s (charged cell) to 99 s (spin-polarised, charged cell) on 4 vCPUs (Intel Xeon), summing to 4.3 min.", "Its runs, timed or not, include those on the perfect crystal, and any on an element, but not those behind its hull of competing phases."]}}